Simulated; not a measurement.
{"formula": "RbHg2InF8", "space_group": "P-1", "property": "refractive index and optical absorption", "method": {"name": "r²SCAN by independent particles, moved to HSE06's gap, without excitons, local fields, phonons or spin–orbit coupling", "program": "dft", "known_error": "In our tests on 54 crystals with direct gaps over 1.2 eV, it missed the refractive index measured below the gap by 3% on average, while Abbe numbers were about a quarter too high, and absorption near the edge was often only half the measured."}, "notes": ["If p, d or f levels of Hg form a band edge, spin–orbit coupling mixes them, which can brighten a weak or forbidden transition, though not one that parity forbids, and can shrink the spread between polarisations.", "The onsets share the error of HSE06's gap. In our tests on 31 oxides and halides of Zn, Cd, Ga, In, Ge, Sn or Sb, HSE06's gap was nearly always narrower than the measured one, by 0.55 eV on average.", "The remaining notes are on the crystal's structure and ground state.", "The gap of a halide in r²SCAN is typically 25 to 35% too narrow, by our tests."], "caution": "Some of these results are doubtful; see the notes after them.", "structure": {"cell": {"a": 4.693, "b": 5.609, "c": 7.847, "alpha": 80.11, "beta": 85.06, "gamma": 88.77}, "sites": [["Rb", "1a", 0, 0, 0], ["Hg", "2i", 0.4456, 0.4652, 0.2444], ["In", "1b", 0, 0, 0.5], ["F", "2i", 0.0852, 0.7378, 0.716], ["F", "2i", 0.153, 0.7911, 0.3229], ["F", "2i", 0.3723, 0.2222, 0.4809], ["F", "2i", 0.4757, 0.2738, 0.9784]], "relaxed_in": "r²SCAN", "starting_structure": "a calculated one from the Alexandria database"}, "values": {"refractive_index_at_long_wavelengths": 1.57, "electronic_permittivity": 2.48, "refractive_index_at_589_nm": 1.59, "refractive_index_at_589_nm_by_polarisation": {"at 37° from a": 1.55, "at 46° from b": 1.58, "at 42° from c": 1.64}, "birefringence_at_long_wavelengths": 0.088, "birefringence_at_589_nm": 0.093, "abbe_number": 44, "onset_of_direct_absorption_at_1_per_μm_eV": 4.56, "onset_above_band_gap_eV": 0.64, "onset_of_direct_absorption_at_10_per_μm_eV": 5.78, "direct_absorption_at_589_nm_per_μm": 0, "efficiency_of_an_ideal_solar_cell_0.5_μm_thick_by_direct_absorption_percent": 0.0}, "ground_state": {"method": "r²SCAN", "program": "dft", "energy_above_hull_meV_per_atom": 64, "magnetic_order": "none"}, "notes_on_the_results": {"notes": ["Every transition is moved up by 1.28 eV, which makes the least direct gap 4.24 eV, as in HSE06. The band gap in HSE06 is 3.92 eV, and without phonons nothing is absorbed between the two.", "The transition across r²SCAN's least direct gap, at Γ, is forbidden or nearly so: its Kane energy 2|p|²/m is under 0.01 eV. The first transition at that point whose mean Kane energy is 1 eV or more lies 2.58 eV higher.", "Direct absorption that is under 1 per μm, but can still matter in a thick piece, begins at the least direct gap of 4.24 eV.", "Some polarisation reaches 1 per μm at 4.40 eV, and at 5.29 eV all of them do, a spread of 0.89 eV. The first polarisation lies at 36° from a and the last at 47° from c, 89° apart.", "Up to 11 eV, the mean ε₂, smoothed by 0.1 eV, has a peak of 1.7 at 8.2 eV.", "Spin–orbit coupling, which is left out, narrows the least direct gap by 0.08 eV, and may move the onsets by as much."]}, "run_times": {"this_property": ["HSE06 single point with band energies (12 atoms, 60 k-points, bands at 5 k-points): 34 s on 16 vCPUs (Intel Xeon).", "r²SCAN single point with independent-particle optics (12 atoms, 90 k-points, 101 bands, k·p interpolation between the k-points): 66 s on 4 vCPUs (Intel Xeon).", "r²SCAN single point with independent-particle optics (12 atoms, 90 k-points, 1 k-point for the optics, 21 empty bands): 25 s on 4 vCPUs (Intel Xeon).", "Together these used 15 vCPU-minutes."]}}